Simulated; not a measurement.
{"formula": "Zn2Fe(PO4)2·4H2O", "space_group": "P2_1/c", "property": "band gap and magnetic moments under pressure", "method": {"name": "r²SCAN+U (U = 2.5 eV on Fe), from cells of slightly less and more volume with the shape and atoms relaxed, at 0 K", "program": "dft", "known_error": "In our tests of r²SCAN on nine mostly stiff crystals without moments, the gap's dE/d ln V was on average 1.0 eV from the measured one and its dE/dP 7 meV per GPa, though a soft crystal's error per GPa can be many times that, and those tests say nothing of a magnet's slopes."}, "notes": ["The remaining notes are on the crystal's structure and ground state.", "In our tests on oxides, the gap in r²SCAN with a U missed measured ones by 0.5 eV on average, and was about as often too wide as too narrow.", "r²SCAN+U can choose the wrong magnetic order, or give one to a crystal that really has none."], "caution": "Some of these results are doubtful; see the notes after them.", "values": {"gap_slope_with_pressure_meV_per_GPa": 13.5, "gap_slope_with_log_volume_eV": -0.76, "least_direct_gap_slope_with_log_volume_eV": -0.88, "log_moment_slope_with_log_volume": 0.0, "hydrostatic_bulk_modulus_GPa": 56.4}, "structure": {"cell": {"a": 10.266, "b": 5.076, "c": 10.583, "beta": 120.8}, "sites": [["Zn", "4e", 0.5019, 0.1868, 0.1469], ["Fe", "2a", 0, 0, 0], ["H", "4e", 0.0481, 0.2077, 0.2986], ["H", "4e", 0.0593, 0.5444, 0.1632], ["H", "4e", 0.169, 0.6053, 0.9827], ["H", "4e", 0.2401, 0.6277, 0.468], ["P", "4e", 0.3105, 0.2077, 0.3106], ["O", "4e", 0.0164, 0.1872, 0.371], ["O", "4e", 0.1422, 0.2358, 0.1907], ["O", "4e", 0.185, 0.7104, 0.5107], ["O", "4e", 0.3378, 0.1328, 0.9459], ["O", "4e", 0.351, 0.5802, 0.8479], ["O", "4e", 0.4145, 0.1609, 0.759]], "relaxed_in": "r²SCAN+U (U = 2.5 eV on Fe)", "starting_structure": "a calculated one from the Materials Project"}, "ground_state": {"method": "r²SCAN+U", "program": "dft", "energy_above_hull_meV_per_atom": 4, "band_gap_eV": 3.03, "magnetic_order": "ferromagnetic", "kind_of_order_is_decided_in_this_method": false}, "notes_on_the_results": {"notes": ["With 2% less and more volume (steps of 0.02 in ln V), and the shape and atoms relaxed, in the same magnetic order, the pressure changes by +1.18 and −1.07 GPa, which is a bulk modulus of 56.4 GPa. Each 1% of volume changes a by 0.41%, b by 0.28% and c by 0.28%, and the angles too.", "The r²SCAN+U gap changes by +17 meV when squeezed and by −14 meV when stretched, so dE/d ln V is −0.76 eV and dE/dP is 13.5 meV per GPa.", "The least direct gap changes by +19 meV when squeezed and by −16 meV when stretched, so its dE/d ln V is −0.88 eV and its dE/dP is 15.5 meV per GPa.", "The integral of the spin density's size, which is 0.16 μB per atom, changes by +0.01% when squeezed and by 0.00% when stretched, so d ln m/d ln V is 0.00. The net moment doesn't change.", "A slope of under 1 eV in the volume is within the method's error, so even its sign is unsure.", "The remaining notes are on the crystal's structure and ground state.", "The magnetic order is undecided, since the lowest states are too close to rank with confidence."]}, "run_times": {"this_property": ["r²SCAN+U relaxation in a fixed cell, 7 runs (50 atoms, 96 k-points, spin-polarised): from 89 s (3 steps) to 4.5 min (7 steps) on 16 vCPUs, summing to 24 min.", "r²SCAN+U single point with band energies, 3 runs (50 atoms, 96 k-points, spin-polarised): from 34 s (bands at 35 k-points) to 86 s (bands at 36 k-points) on 16 vCPUs, summing to 3.3 min.", "Together these used 7.2 vCPU-hours."]}}